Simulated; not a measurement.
{"series": "Binding of C₂H₃N₄⁻, to give M(III) with 1 × 3-amino-1,2,4-triazole, at a net charge of +2", "what_changes": "the element M", "about": "These values are gathered from the members' own records, and the series may have further members that aren't given here. A pair of members is compared in the methods that have both. The methods disagree on it if two put it in opposite orders, each by more than any stated margin, and it's otherwise too close to tell if one is within that margin. Signs are counted likewise. A percentage is null where the mean size is within the margin. Agreement between methods doesn't show that they're right.", "quantities": [{"quantity": "log₁₀ K of binding, with 12 outer waters", "methods_and_checks": ["Single points in def2-TZVPD and SMD water, with any CCSD(T) in a local approximation (DLPNO) and near its basis limit, on B3LYP-D4's structures and vibrations of the lowest forms that a learned potential proposed, at 25 °C. Any CCSD(T) has ωB97M-V's outer waters. All methods share their arrangements, which scatter by about 6 kJ/mol a solute, so small differences between members may be chance. Against 553 binding constants that were measured, or follow from measured constants, ωB97M-V's values with 12 outer waters were 2.5 powers of ten off on average (50% of their mean size), with a mean error of +1.8. The other methods' average misses were: PBE0-D3(BJ) 3.3, r²SCAN-D4 2.9, CCSD(T) 2.5 (on 131). Between like-charged cases that differ only in the ion or the ligand, the 2741 changes were off by 67% of their measured mean size, and 92% of the 1754 of a power of ten or more had the right sign. Within one oxidation state, the 2708 changes were off by 67% of their measured mean size, and 92% of the 1736 of a power of ten or more had the right sign. The check of ωB97M-V, whose marks were 2 powers of ten, 50% and 85%, was missed."], "members": [{"member": "Fe", "note": "[Fe(H₂O)₆]³⁺ + C₂H₃N₄⁻ ⇌ [Fe(C₂H₄N₄)(OH)(H₂O)₄]²⁺ + H₂O.", "ωB97M-V": 12.6, "PBE0-D3(BJ)": 12.8, "r²SCAN-D4": 13.3}, {"member": "Ga", "note": "[Ga(H₂O)₆]³⁺ + C₂H₃N₄⁻ ⇌ [Ga(C₂H₄N₄)(OH)(H₂O)₄]²⁺ + H₂O.", "ωB97M-V": 12.0, "PBE0-D3(BJ)": 11.9, "r²SCAN-D4": 11.5, "CCSD(T)": 11.6}, {"member": "Ru", "note": "[Ru(H₂O)₆]³⁺ + C₂H₃N₄⁻ ⇌ [Ru(C₂H₄N₄)(OH)(H₂O)₄]²⁺ + H₂O.", "ωB97M-V": 18.7, "PBE0-D3(BJ)": 19.0, "r²SCAN-D4": 19.2}, {"member": "In", "note": "[In(H₂O)₆]³⁺ + C₂H₃N₄⁻ ⇌ [In(C₂H₄N₄)(OH)(H₂O)₄]²⁺ + H₂O.", "ωB97M-V": 12.0, "PBE0-D3(BJ)": 11.8, "r²SCAN-D4": 11.7, "CCSD(T)": 11.4}], "agreement": {"margin": 0.5, "all methods": {"on_each_member's_sign": {"agree": 4, "disagree": 0}, "on_each_pair's_order": {"agree": 5, "disagree": 0, "too_close_to_tell": 1}}, "PBE0-D3(BJ) against ωB97M-V": {"on_each_member's_sign": {"agree": 4, "disagree": 0}, "on_each_pair's_order": {"agree": 5, "disagree": 0, "too_close_to_tell": 1}, "mean_difference": 0.05, "mean_absolute_difference_as_percent_of_the_mean_size": 1.4, "mean_absolute_difference_in_changes_between_members_as_percent_of_their_mean_size": 8.7}, "r²SCAN-D4 against ωB97M-V": {"on_each_member's_sign": {"agree": 4, "disagree": 0}, "on_each_pair's_order": {"agree": 5, "disagree": 0, "too_close_to_tell": 1}, "mean_difference": 0.1, "mean_absolute_difference_as_percent_of_the_mean_size": 3.6, "mean_absolute_difference_in_changes_between_members_as_percent_of_their_mean_size": 21.3}, "CCSD(T) against ωB97M-V": {"on_each_member's_sign": {"agree": 2, "disagree": 0}, "on_each_pair's_order": {"agree": 0, "disagree": 0, "too_close_to_tell": 1}, "mean_difference": -0.5, "mean_absolute_difference_as_percent_of_the_mean_size": 4.2, "mean_absolute_difference_in_changes_between_members_as_percent_of_their_mean_size": null}}}, {"quantity": "log₁₀ K of binding, with no outer waters", "methods_and_checks": ["Single points in def2-TZVPD and SMD water, with any CCSD(T) in a local approximation (DLPNO) and near its basis limit, on B3LYP-D4's structures and vibrations of the lowest forms that a learned potential proposed, at 25 °C. Each species' form was chosen by ωB97M-V, allowing for outer waters, and so needn't be its lowest without them, or in another method. Against 553 binding constants that were measured, or follow from measured constants, ωB97M-V's values with no outer waters were 9.3 powers of ten off on average (185% of their mean size), with a mean error of +9.3. The other methods' average misses were: PBE0-D3(BJ) 10.0, r²SCAN-D4 10.1, LC-ωPBE-D3(BJ) 10.4, CCSD(T) 9.1 (on 188). Between like-charged cases that differ only in the ion or the ligand, the 2741 changes were off by 121% of their measured mean size, and 93% of the 1754 of a power of ten or more had the right sign. Within one oxidation state, the 2708 changes were off by 120% of their measured mean size, and 93% of the 1736 of a power of ten or more had the right sign. The check of ωB97M-V, whose marks were 2 powers of ten, 50% and 85%, was missed."], "members": [{"member": "Fe", "note": "[Fe(H₂O)₆]³⁺ + C₂H₃N₄⁻ ⇌ [Fe(C₂H₄N₄)(OH)(H₂O)₄]²⁺ + H₂O.", "ωB97M-V": 27.1, "PBE0-D3(BJ)": 29.6, "r²SCAN-D4": 30.5, "LC-ωPBE-D3(BJ)": 30.3}, {"member": "Ga", "note": "[Ga(H₂O)₆]³⁺ + C₂H₃N₄⁻ ⇌ [Ga(C₂H₄N₄)(OH)(H₂O)₄]²⁺ + H₂O.", "ωB97M-V": 24.0, "PBE0-D3(BJ)": 25.9, "r²SCAN-D4": 25.3, "LC-ωPBE-D3(BJ)": 26.4, "CCSD(T)": 23.6}, {"member": "Ru", "note": "[Ru(H₂O)₆]³⁺ + C₂H₃N₄⁻ ⇌ [Ru(C₂H₄N₄)(OH)(H₂O)₄]²⁺ + H₂O.", "ωB97M-V": 31.9, "PBE0-D3(BJ)": 35.1, "r²SCAN-D4": 35.8, "LC-ωPBE-D3(BJ)": 34.0}, {"member": "In", "note": "[In(H₂O)₆]³⁺ + C₂H₃N₄⁻ ⇌ [In(C₂H₄N₄)(OH)(H₂O)₄]²⁺ + H₂O.", "ωB97M-V": 21.7, "PBE0-D3(BJ)": 23.5, "r²SCAN-D4": 23.1, "LC-ωPBE-D3(BJ)": 23.8, "CCSD(T)": 21.1}], "agreement": {"margin": 0.5, "all methods": {"on_each_member's_sign": {"agree": 4, "disagree": 0}, "on_each_pair's_order": {"agree": 6, "disagree": 0}}, "PBE0-D3(BJ) against ωB97M-V": {"on_each_member's_sign": {"agree": 4, "disagree": 0}, "on_each_pair's_order": {"agree": 6, "disagree": 0}, "mean_difference": 2.35, "mean_absolute_difference_as_percent_of_the_mean_size": 9.0, "mean_absolute_difference_in_changes_between_members_as_percent_of_their_mean_size": 14.2}, "r²SCAN-D4 against ωB97M-V": {"on_each_member's_sign": {"agree": 4, "disagree": 0}, "on_each_pair's_order": {"agree": 6, "disagree": 0}, "mean_difference": 2.5, "mean_absolute_difference_as_percent_of_the_mean_size": 9.6, "mean_absolute_difference_in_changes_between_members_as_percent_of_their_mean_size": 29.1}, "LC-ωPBE-D3(BJ) against ωB97M-V": {"on_each_member's_sign": {"agree": 4, "disagree": 0}, "on_each_pair's_order": {"agree": 6, "disagree": 0}, "mean_difference": 2.45, "mean_absolute_difference_as_percent_of_the_mean_size": 9.4, "mean_absolute_difference_in_changes_between_members_as_percent_of_their_mean_size": 10.7}, "CCSD(T) against ωB97M-V": {"on_each_member's_sign": {"agree": 2, "disagree": 0}, "on_each_pair's_order": {"agree": 1, "disagree": 0}, "mean_difference": -0.5, "mean_absolute_difference_as_percent_of_the_mean_size": 2.2, "mean_absolute_difference_in_changes_between_members_as_percent_of_their_mean_size": 8.7}}}, {"quantity": "the product's shortest bond from the centre to that ligand, in Å", "methods_and_checks": ["B3LYP-D4 in C-PCM water, with no outer waters. Each species' form was chosen by ωB97M-V, allowing for outer waters, and so needn't be its lowest without them, or in another method."], "members": [{"member": "Fe", "note": "In [Fe(C₂H₄N₄)(OH)(H₂O)₄]²⁺.", "B3LYP-D4": 2.056}, {"member": "Ga", "note": "In [Ga(C₂H₄N₄)(OH)(H₂O)₄]²⁺.", "B3LYP-D4": 2.006}, {"member": "Ru", "note": "In [Ru(C₂H₄N₄)(OH)(H₂O)₄]²⁺.", "B3LYP-D4": 2.006}, {"member": "In", "note": "In [In(C₂H₄N₄)(OH)(H₂O)₄]²⁺.", "B3LYP-D4": 2.196}]}]}